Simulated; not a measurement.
{"formula": "YPO4", "space_group": "P2_1/c", "property": "band gap", "method": {"name": "HSE06, without phonons or spin–orbit coupling, but for the values that name the coupling", "program": "dft"}, "notes": ["Coordinates of k are in the reciprocal axes of the conventional cell."], "values": {"band_gap_eV": 7.62, "gap_type": "indirect, but nearly direct", "valence_top_at": "zone-boundary point k = (0.5, 0, 0)", "conduction_bottom_at": "Γ", "least_direct_gap_eV": 7.63, "least_direct_gap_at": "Γ", "band_gap_with_spin_orbit_eV": 7.62}, "measured": ["Measured on YPO4 (I41/amd): band gap 8.1 eV.", "Measured on YPO4 (I41/amd): optical gap 8.55 eV (powder, 7 K, exciton peak in VUV luminescence excitation spectrum)."], "structure": {"cell": {"a": 6.292, "b": 6.777, "c": 7.912, "beta": 126.18}, "sites": [["Y", "4e", 0.1887, 0.1522, 0.2816], ["P", "4e", 0.311, 0.6603, 0.1981], ["O", "4e", 0.1208, 0.6616, 0.6144], ["O", "4e", 0.1807, -0.0014, 0.7475], ["O", "4e", 0.3447, 0.5993, 0.028], ["O", "4e", 0.4054, 0.2085, 0.1178]], "relaxed_in": "r²SCAN", "starting_structure": "a calculated one from the Materials Cloud three-dimensional crystals database, as copied in the data set Massive Atomic Diversity"}, "ground_state": {"method": "r²SCAN", "program": "dft", "energy_above_hull_meV_per_atom": 38, "band_gap_eV": 6.4, "magnetic_order": "none"}, "notes_on_the_results": {"notes": ["Spin–orbit coupling doesn't change the gap in r²SCAN on this structure, and so is taken not to change HSE06's.", "The remaining notes are on the crystal's structure and ground state.", "The crystal lies 38 meV per atom above another structure of this formula, a measured one (COD 1530427) in space group I4_1/amd."], "on_the_method": {"known_error": "In our tests on 19 crystals other than halides to which it gave over 6 eV, HSE06 missed the measured gap, mostly an edge of absorption, by 0.65 eV on average, and was usually too narrow."}}, "run_times": {"this_property": ["HSE06 single point with band energies (24 atoms, 3×3×3 k-mesh, bands at 8 k-points): 25 s on 16 vCPUs (AMD EPYC).", "r²SCAN+SOC single point with band energies (24 atoms, 36 k-points, with a search for the band edges over many further k-points): 16 s on 16 vCPUs (AMD EPYC).", "Together these used 11 vCPU-minutes.", "Of these, the runs added for a study of the band edges with spin–orbit coupling (methods run: r²SCAN+SOC) used 4.3 vCPU-minutes.", "A calculation may also rest on runs that weren't added for it."]}}